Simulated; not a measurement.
{"formula": "La2ZrS5", "space_group": "Pnma", "property": "the gap and the moments in HISS, a hybrid with two range separations", "method": {"name": "a middle-range hybrid, starting from the crystal as relaxed in r²SCAN", "program": "dft", "run_in": "HISS", "in_general": "HISS has exact exchange only at middle range (Lucero et al., 2012). Spin–orbit coupling and zero-point motion are left out. Allowing for those, in our tests it usually beat HSE06 in main-group semiconductors above 1.5 eV (tetrahedral ones mostly within 0.3), copper and silver halides, and wide-gap ionic crystals, though there it stays too narrow. Narrower gaps were too wide, and transition-metal oxides' by up to 3 eV. The DFT code gives the levels and the moments, and our own scripts find the band edges among them.", "caveats": ["The authors of HISS fitted its three parameters partly to the band gaps of a small set of solids, and this crystal may have been among them."]}, "notes": ["The DFT code calculated the crystal as relaxed in r²SCAN, with no atom moved, in HISS, which has exact exchange only at middle range, on PBE: at most 36%, where two electrons are 0.8 Å apart, and none where they meet or are far apart."], "structure": {"cell": {"a": 11.599, "b": 8.224, "c": 7.445}, "sites": [["La", "8d", 0.1724, 0.0013, 0.0529], ["Zr", "4c", 0.0093, 0.25, 0.5729], ["S", "4c", 0.0046, 0.25, 0.9417], ["S", "4c", 0.19, 0.25, 0.3576], ["S", "4c", 0.2932, 0.25, 0.8368], ["S", "8d", 0.0762, 0.5339, 0.6739]], "relaxed_in": "r²SCAN", "starting_structure": "a measured one from the Crystallography Open Database"}, "values": {"band_gap_by_HISS_in_eV": 2.23, "excess_of_the_least_direct_gap_over_the_band_gap_by_HISS_in_eV": 0}, "notes_on_the_results": {"notes": ["Band gap (HISS): 2.23 eV, direct, at Γ. r²SCAN's own gap is 1.42 eV, and direct."]}, "run_times": {"this_calculation": ["HISS single point with band energies (32 atoms, 18 k-points, bands at 1 k-point): 5.3 min on 32 vCPUs (AMD EPYC)."]}}